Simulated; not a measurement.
{"formula": "Sr2RhSbO6", "space_group": "P2_1/c", "property": "self-trapping of a carrier as a small polaron", "of": {"carrier": "electron"}, "method": {"name": "r²SCAN supercell at one k-point, searched from several distortions in PBEsol, with the carrier's self-interaction avoided by taking its energy from an orbital of the distorted, neutral cell and its forces from a run with a twentieth of it, and corrected for the cell's size", "program": "VASP 6.6.1, with our DFT code for the permittivities, and pydefect 0.10.1 for the correction", "known_error": "In 34 cases in oxides and halides, of which only three were free holes, it agreed with measurement on whether a carrier traps itself."}, "notes": ["The values leave out spin–orbit coupling."], "caution": "Some of these results are doubtful; see the notes after them.", "values": {"trapping_energy_eV": null}, "structure": {"cell": {"a": 5.649, "b": 5.61, "c": 9.743, "beta": 125.35}, "sites": [["Sr", "4e", 0.2438, 0.0292, 0.7491], ["Rh", "2a", 0, 0, 0], ["Sb", "2d", 0.5, 0, 0.5], ["O", "4e", 0.1867, 0.2125, 0.464], ["O", "4e", 0.253, 0.7211, 0.464], ["O", "4e", 0.3238, 0.0086, 0.255]], "relaxed_in": "r²SCAN", "starting_structure": "a calculated one from the Alexandria database"}, "ground_state": {"method": "r²SCAN", "program": "our DFT code", "energy_above_hull_meV_per_atom": 19, "magnetic_order": "none"}, "notes_on_the_results": {"notes": ["The supercell has 80 atoms, and its images lie 11.2 Å apart. In that cell, at one mean-value k-point, away from Γ, VASP relaxed one starting distortion with PBEsol, in which it never gave a state that counts as trapped, and then that one with r²SCAN. In r²SCAN, at that k-point, the undistorted cell's lowest empty orbital is 58% on Rh, 31% on O and 11% on Sb, counting only what lies within spheres about the atoms, which would miss much of it if it is s-like. The electron's level is the energy of the lowest empty orbital of the distorted, neutral cell.", "Self-trapping energy: not settled, since from one starting structure its level reached the other band edge, which a semilocal gap puts too near, and the method can't follow it there.", "In the lowest localised structure that was reached in r²SCAN, by a relaxation that didn't finish, the electron costs 2.85 eV more than a free one at the conduction-band bottom, and its level lies 0.80 eV below that edge. That energy includes anything that the crystal would gain by the same distortion without the electron. These numbers, and the structure below, are only for information and may be wrong.", "57% of its orbital is on one Rh. The Rh's 6 bonds to O, of 2.07 Å, lengthen by between 0.18 and 0.22 Å. Six other bonds of 1.99 Å, each between one O and one Sb, shorten by between 0.16 and 0.19 Å.", "These energies already include pydefect's correction for the cell's small size, mostly for the ions' polarisation beyond it. It lowers the electron's energy by 0.15 eV and deepens its level by 0.29 eV, but those parts depend on the supercell. The correction uses a high-frequency permittivity of 6.3 to 6.5 by axis, and a static permittivity of 14.4 to 15.7 by axis.", "The remaining notes are on the crystal's structure and ground state.", "In our tests on compounds of Rh, Ir, Pd, Pt or Au with oxygen or a halogen, so narrow a gap in r²SCAN was typically 45 to 65% narrower than HSE06's, which may itself be too wide."]}, "run_times": {"this_property": ["Our DFT code, r²SCAN single point (20 atoms, 36 k-points): 11 s on 4 vCPUs (Intel Xeon).", "Our DFT code, r²SCAN DFPT Γ-point phonons, permittivity and Born charges with their ground state (20 atoms, 96 k-points, further k-points of its own for the field's response): 2.6 min on 16 vCPUs (Intel Xeon).", "pydefect, finite-size charge corrections: 3 s on 4 vCPUs (AMD EPYC)."]}}